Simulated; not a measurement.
{"formula": "Rb2NaLaBr6", "space_group": "P2_1/c", "property": "refractive index and optical absorption", "method": {"name": "r²SCAN+rVV10 by independent particles, moved to HSE06's gap, without excitons, local fields, phonons or spin–orbit coupling", "program": "dft", "known_error": "In our tests on 54 crystals with direct gaps over 1.2 eV, it missed the refractive index measured below the gap by 3% on average, while Abbe numbers were about a quarter too high, and absorption near the edge was often only half the measured."}, "notes": ["r²SCAN+rVV10 misplaces the f levels of La, so the transitions from or to them are unreliable.", "The onsets rest on HSE06's gap, which is too narrow in such halides, and leave out excitons, which lower a real edge and so take back part of that error. In our tests on five, that gap lay from 1.5 eV under the measured edge of absorption to 0.3 above it.", "Coordinates of k are in the reciprocal axes of the conventional cell.", "The remaining notes are on the crystal's structure and ground state.", "The gap of a halide in r²SCAN+rVV10 is typically 25 to 35% too narrow, by our tests."], "caution": "Some of these results are doubtful; see the notes after them.", "structure": {"cell": {"a": 7.684, "b": 8.223, "c": 13.498, "beta": 123.81}, "sites": [["Rb", "4e", 0.2207, 0.0789, 0.749], ["Na", "2a", 0, 0, 0], ["La", "2d", 0.5, 0, 0.5], ["Br", "4e", 0.1402, 0.1938, 0.4521], ["Br", "4e", 0.2645, 0.697, 0.4532], ["Br", "4e", 0.3435, 0.0202, 0.2475]], "relaxed_in": "r²SCAN+rVV10", "starting_structure": "a calculated one from the Alexandria database"}, "values": {"refractive_index_at_long_wavelengths": 1.71, "electronic_permittivity": 2.91, "refractive_index_at_589_nm": 1.74, "birefringence_at_long_wavelengths": 0.006, "birefringence_at_589_nm": 0.006, "abbe_number": 36, "onset_of_direct_absorption_at_1_per_μm_eV": 5.89, "onset_above_band_gap_eV": 0.05, "onset_of_direct_absorption_at_10_per_μm_eV": 5.94, "direct_absorption_at_589_nm_per_μm": 0, "efficiency_of_an_ideal_solar_cell_0.5_μm_thick_by_direct_absorption_percent": 0.0}, "ground_state": {"method": "r²SCAN+rVV10", "program": "dft", "energy_above_hull_meV_per_atom": 39, "magnetic_order": "none"}, "notes_on_the_results": {"notes": ["Every transition is moved up by 1.19 eV, which makes the least direct gap 5.85 eV, as in HSE06. That is also its band gap, to within 0.02 eV.", "The transition across r²SCAN+rVV10's least direct gap, at a point near k = (0.02, 0.28, −0.17), is forbidden or nearly so: its Kane energy 2|p|²/m is under 0.01 eV. The first transition at that point whose mean Kane energy is 1 eV or more lies 0.68 eV higher. But absorption is strong just above that gap, so the transition across the least direct gap doesn't describe the edge.", "The polarisations' onsets lie close together: their spread, from where one reaches 1 per μm to where all do, is 0.01 eV.", "Up to 13 eV, the mean ε₂, smoothed by 0.1 eV, has peaks of 1.2 at 6.1 eV, 4.6 at 6.7 eV and 4.9 at 9.2 eV.", "Spin–orbit coupling, which is left out, narrows the least direct gap by 0.18 eV, and may move the onsets by as much."]}, "run_times": {"this_property": ["HSE06 single point with band energies (20 atoms, 8 k-points, bands at 7 k-points): 27 s on 32 vCPUs (Intel Xeon).", "r²SCAN+rVV10 single point with independent-particle optics (20 atoms, 24 k-points, 12-point k-mesh for the optics, 224 bands, k·p interpolation between the k-points): 56 s on 16 vCPUs (Intel Xeon).", "r²SCAN+rVV10 single point with independent-particle optics (20 atoms, 24 k-points, 1 k-point for the optics, 88 empty bands): 26 s on 16 vCPUs (Intel Xeon).", "Together these used 36 vCPU-minutes."]}}